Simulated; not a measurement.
{"formula": "La4N2S3", "space_group": "C2/m", "property": "orbital make-up of the electronic states", "method": {"name": "r²SCAN+rVV10, with Löwdin's projections of the states", "program": "our DFT code", "known_error": "In our tests on 61 crystals, our DFT code and VASP agreed within 0.05 eV on a centre and 1 point on a share nine times in ten, but another choice of orbitals often changes a share by 10 to 60% of itself, and typically moves a centre by 0.1 eV, or by 0.3 for an early metal's d and 0.7 for a metal's p."}, "notes": ["Our DFT code projects the states on free atoms' orbitals, made orthogonal by Löwdin's method, and our own script averages over energy, so counts and shares are approximate.", "A shell's centre is the mean energy of the middle 80% of its filled states, over all its element's atoms, and its marks are the means around their 10% and 90% points. Its count includes its share of the bonds, so a formally empty shell has one too.", "What a shell has below the lowest energy that is counted, as in the 2s bands of N, O and F, is left out, so its count can be short.", "Energies are from the valence-band top, and states are counted down to −12 eV. A shell may have gaps between its marks, so its centre is a mean and needn't be a level. Weight in a distant band can pull a mark far out, and the centre too.", "The shares of the highest filled and the lowest empty state are means over any states that are degenerate with them. Those within 0.3 eV can differ, since a flatter band nearby can outweigh that state.", "The rest of the states lies in shells that aren't named, such as most elements' outer s, or in no orbital, as between the atoms. Most metals' empty p shells aren't projected on, so their neighbours' counts and shares take in part of that weight.", "The d shell of La is wide enough to take in part of the neighbours' states, so its weight in the filled states can be too high.", "The f shell of La is empty in the free atom, so its count is mixed in from other states, and its weight in the filled states depends much on the projection.", "r²SCAN puts the empty f levels of La too low, so their share of the lowest empty states can be too high.", "The remaining notes are on the crystal's structure and ground state.", "The gap in r²SCAN+rVV10 is typically 20 to 30% too narrow, by our tests."], "caution": "The crystal's structure or ground state is in some doubt; see the notes after the results.", "values": {"filled_shells": {"La 5d": {"electrons_per_atom": 1.7, "centre_eV": -2.39, "lower_mark_eV": -9.6, "upper_mark_eV": -0.7}, "La 4f": {"electrons_per_atom": 0.2, "centre_eV": -1.05, "lower_mark_eV": -5.1, "upper_mark_eV": -0.3}, "N 2p": {"electrons_per_atom": 3.8, "centre_eV": -0.86, "lower_mark_eV": -1.9, "upper_mark_eV": -0.3}, "S 3p": {"electrons_per_atom": 4.7, "centre_eV": -2.04, "lower_mark_eV": -2.9, "upper_mark_eV": -0.9}}, "shares_within_0.3_eV_of_the_valence_band_top_percent": {"N 2p": 58, "S 3p": 19, "La 5d": 10, "La 4f": 8, "the rest": 5}, "shares_within_0.3_eV_of_the_conduction_band_bottom_percent": {"La 5d": 77, "La 4f": 8, "S 3p": 7, "N 2p": 4, "the rest": 5}, "shares_of_the_highest_filled_state_percent": {"N 2p": 57, "S 3p": 21, "La 4f": 10, "La 5d": 8, "the rest": 4}, "shares_of_the_lowest_empty_state_percent": {"La 5d": 76, "La 4f": 7, "S 3p": 7, "N 2p": 5, "the rest": 5}}, "structure": {"cell": {"a": 13.697, "b": 4.08, "c": 10.652, "beta": 131.17}, "sites": [["La", "4i", 0.2555, 0, 0.3609], ["La", "4i", 0.4365, 0, 0.1384], ["N", "4i", 0.349, 0, 0.6434], ["S", "2a", 0, 0, 0], ["S", "4i", 0.1597, 0, 0.7729]], "relaxed_in": "r²SCAN+rVV10", "starting_structure": "a calculated one from the Open Quantum Materials Database"}, "ground_state": {"method": "r²SCAN+rVV10", "program": "our DFT code", "energy_above_hull_meV_per_atom": 15, "magnetic_order": "none"}, "notes_on_the_results": {"notes": ["The remaining notes are on the crystal's structure and ground state.", "The crystal lies 15 meV per atom above another structure of this formula, one from the Materials Project in space group Pnnm."]}, "run_times": {"this_property": ["Our DFT code, r²SCAN+rVV10 single point with density of states (9 atoms, 7×7×7 k-mesh, 15×15×15 k-mesh for the density of states): 66 s on 16 vCPUs (AMD EPYC)."]}}